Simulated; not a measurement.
{"formula": "SrAl12O19", "space_group": "P6_3mc", "property": "elastic stiffness", "method": {"name": "r²SCAN, from the stresses under strains of about 1% with the atoms relaxed, at 0 K", "program": "dft", "known_error": "In our tests of r²SCAN on semiconductors and insulators without moments, the bulk modulus was typically 6% from the measured one (167 crystals), and the shear modulus 4%, mostly too high (57)."}, "notes": ["The constants are the independent ones, in Voigt's notation, with x along a and y in the plane of a and b.", "The first three moduli are a polycrystal's, as Hill's means of Reuss's and Voigt's bounds, and they give the sound speeds and the Debye temperature. The hydrostatic bulk modulus is a single crystal's, in the limit of zero pressure. The minimum conductivity is Cahill's estimate of what vibrations alone would carry in the same solid fully disordered, at high temperature, and isn't the crystal's.", "An elastically stable crystal can still have unstable vibrations.", "The remaining notes are on the crystal's structure and ground state.", "The gap in r²SCAN is typically 20 to 30% too narrow, by our tests."], "values": {"bulk_modulus_GPa": 206, "shear_modulus_GPa": 126, "young_modulus_GPa": 314, "poisson_ratio": 0.25, "elastically_stable": true, "elastic_constants_GPa": {"C11": 438, "C12": 164, "C13": 97.9, "C33": 307, "C44": 112}, "density_g_per_cm3": 4.02, "hydrostatic_bulk_modulus_GPa": 201, "bulk_modulus_bounds_GPa": [201, 211], "shear_modulus_bounds_GPa": [125, 127], "universal_anisotropy_index": 0.15, "bulk_over_shear_modulus": 1.64, "young_moduli_along_x_y_z_GPa": [363, 363, 275], "linear_compressibilities_along_x_y_z_per_TPa": [1.26, 1.26, 2.46], "longitudinal_sound_speed_km_per_s": 9.65, "transverse_sound_speed_km_per_s": 5.6, "mean_sound_speed_km_per_s": 6.21, "debye_temperature_K": 881, "minimum_lattice_thermal_conductivity_W_per_m_K": 2.6}, "structure": {"cell": {"a": 5.567, "c": 22.023}, "sites": [["Sr", "2b", "1/3", "2/3", 0.0002], ["Al", "2a", 0, 0, 0.0132], ["Al", "2a", 0, 0, 0.2527], ["Al", "2b", "1/3", "2/3", 0.2807], ["Al", "2b", "1/3", "2/3", 0.4433], ["Al", "2b", "1/3", "2/3", 0.5621], ["Al", "2b", "1/3", "2/3", 0.7245], ["Al", "6c", 0.1676, 0.8324, 0.8612], ["Al", "6c", 0.1693, 0.8307, 0.1445], ["O", "2a", 0, 0, 0.1027], ["O", "2a", 0, 0, 0.3989], ["O", "2b", "1/3", "2/3", 0.1981], ["O", "2b", "1/3", "2/3", 0.8068], ["O", "6c", 0.1546, 0.8454, 0.7001], ["O", "6c", 0.1555, 0.8445, 0.3035], ["O", "6c", 0.1809, 0.8191, 0.5036], ["O", "6c", 0.4976, 0.5024, 0.1047], ["O", "6c", 0.4979, 0.5021, 0.9007]], "relaxed_in": "r²SCAN", "starting_structure": "a calculated one from the Alexandria database"}, "ground_state": {"method": "r²SCAN", "program": "dft", "energy_above_hull_meV_per_atom": 0, "magnetic_order": "none"}, "run_times": {"this_property": ["r²SCAN relaxation in a fixed cell for the elastic constants, 5 runs (64 atoms, 54 k-points): from 34 s (4 steps) to 84 s (6 steps) on 16 vCPUs (AMD EPYC), summing to 5.2 min."]}}